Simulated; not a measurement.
{"formula": "Fr2NaEuF6", "space_group": "Fm-3m", "property": "band gap", "method": {"name": "HSE06, without phonons or spin–orbit coupling", "program": "dft", "known_error": "We have no test on trivalent europium, whose empty 4f level may set the gap, and in our tests on three chalcogenides of divalent europium, whose gaps start from 4f levels, HSE06 was 1 to 1.5 eV narrower than the measured gap."}, "notes": ["The least direct gap is taken within one spin.", "Spin–orbit coupling, which is left out, splits a partly filled f shell, and may change this gap markedly.", "The remaining notes are on the crystal's structure and ground state.", "Nearly all the compounds of Fr from which the hull is built are copies of like elements' compounds, so a missing competing phase is likelier than usual.", "r²SCAN puts Eu's filled 4f levels too high, which narrows the gap of a compound of divalent Eu or closes it, and its volume can be 5% too small. It also binds trivalent Eu too weakly, by about 0.6 eV for each Eu atom beyond its usual error, in our test against measurement.", "r²SCAN can choose the wrong magnetic order, or give one to a crystal that really has none."], "caution": "The crystal's structure or ground state is in some doubt; see the notes after the results.", "values": {"band_gap_eV": 5.15, "gap_type": "indirect", "valence_top_at": "Γ", "conduction_bottom_at": "L", "least_direct_gap_eV": 5.19, "least_direct_gap_at": "Γ", "band_gap_with_spin_orbit_eV": null}, "structure": {"cell": {"a": 9.207}, "sites": [["Fr", "8c", 0.25, 0.25, 0.25], ["Na", "4a", 0, 0, 0], ["Eu", "4b", 0.5, 0.5, 0.5], ["F", "24e", 0.257, 0, 0]], "relaxed_in": "r²SCAN", "starting_structure": "a guess, made by putting other elements into another crystal's structure, with its cell estimated from like compounds, by learned potentials and a fit to DFT's volumes"}, "ground_state": {"method": "r²SCAN", "program": "dft", "energy_above_hull_meV_per_atom": 0, "band_gap_eV": 0.94, "band_gap_with_spin_orbit_eV": 0.83, "magnetic_order": "ferromagnetic", "kind_of_order_is_decided_in_this_method": false}, "notes_on_the_results": {"notes": ["Both edges belong to the majority spin.", "HSE06 with spin–orbit coupling isn't set up here for magnets. The change that the coupling makes in r²SCAN would leave a gap of 5.04 eV, but what it does to this partly filled shell there needn't hold in HSE06.", "The remaining notes are on the crystal's structure and ground state.", "Its Eu has a moment of about 6 μB, which marks it as trivalent, or nearly so. The real trivalent ion has no moment in its ground state, since its orbital moment, which is left out here, cancels its spin. r²SCAN also puts its one empty majority-spin 4f level at or just above the Fermi level, which closes any real gap or makes it far too narrow.", "The magnetic order is undecided, since the lowest states are too close to rank with confidence.", "A distortion to a lower symmetry strains the crystal by up to 0.5% and shifts atoms by up to 0.02 Å, which is averaged out in the structure that is given."]}, "run_times": {"this_property": ["HSE06 single point with band energies (10 atoms, 50 k-points, bands at 3 k-points, spin-polarised): 23 s on 16 vCPUs (AMD EPYC)."]}}